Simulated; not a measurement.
{"formula": "CsKB2Br8", "space_group": "P-3", "property": "band gap", "method": {"name": "HSE06, without phonons or spin–orbit coupling, but for the values that name the coupling", "program": "dft"}, "notes": ["The change that spin–orbit coupling makes to the gap is from HSE06 made self-consistent with it."], "values": {"band_gap_eV": 6.06, "gap_type": "direct", "valence_top_at": "Γ", "conduction_bottom_at": "Γ", "least_direct_gap_eV": 6.06, "band_gap_with_spin_orbit_eV": 5.92, "least_direct_gap_with_spin_orbit_eV": 5.92}, "structure": {"cell": {"a": 6.569, "c": 10.022}, "sites": [["Cs", "1a", 0, 0, 0], ["K", "1b", 0, 0, 0.5], ["B", "2d", "1/3", "2/3", 0.2299], ["Br", "2d", "1/3", "2/3", 0.0289], ["Br", "6g", 0.0213, 0.4, 0.296]], "relaxed_in": "r²SCAN+rVV10", "starting_structure": "a calculated one from the Alexandria database"}, "ground_state": {"method": "r²SCAN+rVV10", "program": "dft", "energy_above_hull_meV_per_atom": 9, "band_gap_eV": 5.33, "magnetic_order": "none"}, "notes_on_the_results": {"notes": ["The valence bands are as high at A, to within 0.01 eV."], "on_the_method": {"known_error": "In our tests on 19 halides to which it gave over 6 eV, HSE06 was 2 eV narrower than the measured gap on average."}}, "run_times": {"this_property": ["HSE06 single point with band energies, 2 runs (12 atoms, bands at 5 k-points): 9 s (12 k-points) and 12 s (18 k-points) on 16 vCPUs.", "r²SCAN+SOC single point with band energies (12 atoms, 18 k-points, with a search for the band edges over many further k-points): 6 s on 16 vCPUs (Intel Xeon).", "HSE06+SOC single point with band energies (12 atoms, 12 k-points, bands at 2 k-points): 47 s on 16 vCPUs (AMD EPYC).", "r²SCAN single point, 2 runs (12 atoms): 4 s (24 k-points) and 8 s (150 k-points) on 4 vCPUs (Intel Xeon).", "r²SCAN single point with band energies, 2 runs (12 atoms, 24 k-points): 4 s (bands at 51 k-points) and 4 s (bands at 47 k-points) on 16 vCPUs (AMD EPYC).", "r²SCAN single point with band energies (12 atoms, 24 k-points, bands at 21 k-points): 8 s on 4 vCPUs (Intel Xeon).", "Together these used 23 vCPU-minutes."]}}